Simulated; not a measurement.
{"formula": "KMo3O9", "space_group": "C2/m", "property": "relaxed structure and ground state", "method": {"name": "r²SCAN+D4", "program": "dft", "in_general": "The crystal is relaxed with density functional theory in a plane-wave PAW code, using r²SCAN+D4, with spin. That is r²SCAN, a meta-GGA functional, with the D4 correction for dispersion forces. DFT starts from a learned potential's guess (PET-MAD or PET-OMat) where that lies near the starting structure, and from the starting structure too where the guess goes far. A few collinear magnetic orders are tried wherever a moment survives, and the relaxation keeps the starting symmetry unless such an order lowers it. All this is at 0 K, for perfectly ordered crystals, without zero-point energy, spin–orbit coupling or a Hubbard U. D4 adds an attraction between pairs of atoms, whose strength goes by their elements, their numbers of neighbours and their estimated charges, and a term for triples. For many elements the pairs' strength can change abruptly with the number of neighbours, which put steps of up to 40 meV per atom in the energies of their measured crystals as we scaled the cells. Such steps turned up with Be, Na, Mg, K, Ca, Cr, Mn, Fe, Co, Ni, Rb, Sr, Tc, Ru, Pd, In, Sn, Cs, Ba, Eu, Re, Os, Tl and Pb, though seldom with some of them. Smaller ones, of up to about 7 meV per atom, also turned up with some of the other elements, most often Mo and W."}, "notes": ["The dispersion term of r²SCAN+D4 can change abruptly with an atom's number of neighbours. As we scaled measured crystals' cells, this put steps of up to 12 meV per atom in the energies of some with K. We didn't check this crystal or its elements' references for such a step. One could make its cell and energy wrong."], "structure": {"cell": {"a": 14.347, "b": 7.653, "c": 6.376, "beta": 92.47}, "sites": [["K", "4i", 0.1865, 0, 0.8386], ["Mo", "4i", 0.3749, 0, 0.3608], ["Mo", "8j", 0.0615, 0.2403, 0.2665], ["O", "4g", 0, 0.2405, 0], ["O", "4i", 0.0396, 0, 0.2956], ["O", "4i", 0.2719, 0, 0.4832], ["O", "4i", 0.347, 0, 0.0995], ["O", "4i", 0.4602, 0, 0.6947], ["O", "8j", 0.0841, 0.2629, 0.587], ["O", "8j", 0.1732, 0.2384, 0.198]], "relaxed_in": "r²SCAN+D4", "starting_structure": "a measured one from the Crystallography Open Database", "before_relaxation": {"space_group": "C2/m", "cell": {"a": 14.299, "b": 7.737, "c": 6.394, "beta": 92.62}, "sites": [["K", "4i", 0.183, 0, 0.8351], ["Mo", "4i", 0.377, 0, 0.3594], ["Mo", "8j", 0.0601, 0.2396, 0.269], ["O", "4g", 0, 0.2415, 0], ["O", "4i", 0.0401, 0, 0.2951], ["O", "4i", 0.2739, 0, 0.4824], ["O", "4i", 0.3473, 0, 0.0967], ["O", "4i", 0.4615, 0, 0.6897], ["O", "8j", 0.0835, 0.2622, 0.5911], ["O", "8j", 0.1726, 0.2412, 0.2037]]}}, "values": {"volume_Å3_per_atom": 13.45, "density_g_per_cm3": 4.47, "formation_energy_eV_per_atom": -2.183, "band_gap_eV": 0.73, "least_direct_gap_eV": 0.76, "magnetic_order": "none"}, "measured": ["Measured at an unlisted temperature: a = 14.299 Å, b = 7.737 Å, c = 6.394 Å and β = 92.62° (Zeitschrift für Naturforschung B 32, 365, 1977; COD 7221173). The relaxed volume is 1.0% smaller. In the measured cell, the relaxed fractional coordinates put every atom within 0.06 Å of its measured place."], "notes_on_the_results": {"notes": ["Relaxed KMo₃O₉: space group C2/m, 26 atoms in the primitive cell, 13.45 Å³ per atom, 4.47 g/cm³", "Neighbours: K has 11 O (8 at 2.62 to 2.94 and 3 at 3.32 to 3.44 Å) [1 more O at 3.67 Å]. Mo1 has 6 O (2 at 1.70, 2 at 1.93 and 2 at 2.41 Å, the nearest two 106° apart) [MoO₆ octahedron, uneven bonds, angles 70 to 106°]. Mo2 has 6 O (5 at 1.68 to 2.06 and 1 at 2.33 Å) [MoO₆ octahedron, uneven bonds, angles 73 to 101°]. O1 has 2 Mo at 1.88 Å (180° apart) and 2 K at 3.44 Å. O2 has 2 Mo at 1.88 Å (157° apart) and 1 K at 3.32 Å. O3 and O4 have 1 Mo at 1.70 Å and 1 K at 2.62 to 2.78 Å. O5 has 4 Mo (2 at 2.03 and 2 at 2.41 Å, the nearest two 157° apart). O6 has 3 Mo (1 at 1.93, 1 at 2.06 and 1 at 2.33 Å, the nearest two 106° apart) and 1 K at 2.93 Å. O7 has 1 Mo at 1.68 Å and 2 K at 2.86 and 2.94 Å. The shortest Mo–Mo distance is 3.20 Å and K–Mo 3.80 Å.", "Formation energy: −2.183 eV per atom, from bcc K (space group Im-3m), bcc Mo (space group Im-3m) and O₂ molecules.", "Magnetism: no moments. No lower state came from starting with parallel or opposed spins.", "Band gap (r²SCAN+D4): 0.73 eV, indirect, from the zone-boundary point k = (0.5, 0.5, 0) to a point near k = (0.25, 0.5, −0.3). The least direct gap is 0.76 eV, at the zone-boundary point k = (0.5, 0.5, 0). Here k is in the reciprocal axes of the conventional cell."]}, "run_times": {"this_calculation": ["The learned potential PET-MAD, first guess at the structure, which DFT may not use (26 atoms): 11 s on 4 vCPUs (Intel Xeon).", "r²SCAN+D4 single point, 2 runs (26 atoms): 11 s (120 k-points) and 12 s (30 k-points, spin-polarised) on 16 vCPUs (AMD EPYC).", "r²SCAN+D4 single point, 2 runs (26 atoms, 24 k-points, light settings): 17 s and 47 s (spin-polarised) on 4 vCPUs (AMD EPYC).", "r²SCAN+D4 relaxation (26 atoms, 30 k-points, 7 steps): 13 s on 16 vCPUs (AMD EPYC).", "r²SCAN+D4 single point with band energies, 2 runs (26 atoms, 72 k-points): 12 s (bands at 53 k-points) and 15 s (bands at 118 k-points) on 16 vCPUs (AMD EPYC).", "Together these used 22 vCPU-minutes."]}}